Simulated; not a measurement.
{"property": "capture of carriers at a defect's level", "host": "SiGe, ordered as zinc blende (the real alloy is random)", "formula": "SiGe", "space_group": "F-43m", "defect": "P on a site of Si next to a vacancy of Ge", "symbol": "P_Si–v_Ge", "level": "(-1/-2)", "series": ["Capture at the levels of P_Si–v_Ge in SiGe, ordered as zinc blende (the real alloy is random)", "Capture at the (-1/-2) level of P_Si in SiGe, ordered as zinc blende (the real alloy is random), alone and with a neighbouring defect", "Capture at the (-1/-2) level of v_Ge in SiGe, ordered as zinc blende (the real alloy is random), alone and with a neighbouring defect"], "method": "Every value is calculated by DFT, and not measured, in our plane-wave PAW DFT code. Each is under its method's name: the screened hybrid HSE06; DD-r²SCAN, which is r²SCAN with a share of 1/ε∞ = 0.081 of unscreened exact exchange; the middle-range hybrid HISS; or plain r²SCAN, whose gap is too narrow. The cell has 216 sites, on r²SCAN's lattice, with a shifted 2×2×2 k-mesh and smooth cutoffs centred on 360 eV (HSE06 and HISS) and 390 eV (DD-r²SCAN and r²SCAN). The defect's runs and the band edges take large frozen cores for Ge. Each charge's start came from a search of many sites, shapes and spins in r²SCAN and HSE06, on an earlier build. HSE06 relaxed those starts. To find two states that a downhill path joins, one charge's structure is then given the other charge and relaxed. Each method relaxed both states at those spins, and followed each along the line through the minima, with closed shells kept unpolarised. Lower electronic states were searched for at both minima's structures, and not at the other points. The points take a looser SCF tolerance than the default, which moved a test's energy by under 0.2 meV. Where the carrier leaves its orbital on the defect, the difference of the two curves is extended as a straight line. Levels have Kumagai and Oba's correction (Phys. Rev. B 89, 195205), and count from that method's own band edges. Cross-sections follow Alkauskas, Yan and Van de Walle (Phys. Rev. B 90, 075202), on each method's anharmonic curves. All take HSE06's electron–phonon coupling with the bands within 26 meV of the edge, uncorrected for the cell's charge, and a point charge's Sommerfeld factor at HSE06's harmonic mean mass. That analysis is by our own code. There is no spin–orbit coupling, dispersion term, vibrational entropy or narrowing of the gap by vibrations.", "lab_check": {"result": "This kind missed most of the marks that were set before it was compared with measurements. Only its levels passed. The figures are HSE06's, mostly for Si, Ge and GaN, and no gate oxide or silicon nitride was checked.", "levels": "Passed in HSE06 and DD-r²SCAN, and missed in the other two. 55 of 57 were found, and missed by 0.13 eV on average (10% of the gap), and by up to 0.67. DD-r²SCAN's missed by 0.13, HISS's by 0.18 and r²SCAN's by 0.28. Differences within a host missed by 0.14 eV, which is 90% of their mean size, though those over 0.2 eV had the right sign in 93% of pairs. The only three in oxides (Ga₂O₃ and ZnO) were all about 0.4 eV too shallow (34 to 71% of their depth). HSE06's gaps of GaN and AlN are 8% too narrow, and the other hybrids' 5 to 16% too wide. Oxides' gaps may be further off.", "relaxation_energies": "Missed. 20 were too large by 0.17 eV on average (53% of the measured mean), as an offset and not a factor, and the other hybrids' were larger still. In GaN about 0.07 eV of that comes from how the measured ones are defined. Changes within a host were good to 28%, and those over 0.1 eV had the right sign in 96% of pairs. Ten phonon energies were 37% too low, largely as they leave out the ions beyond the cell.", "light": "Missed. All 16 energies were too low, by 0.45 eV on average (17%; DD-r²SCAN's missed by 12% and HISS's by 11%) and by up to 1.3 in ZnO, though changes over 0.2 eV within a host all had the right sign. Ten widths in GaN were within 11% on average, but their order was unreliable.", "cross_sections": "Missed badly. 30 of 44 got a value. The 16 that release under three times their relaxation energy were off by a median factor of 10, and by up to 10⁵. The other 14 were off by a median factor of about 6,000, and by up to 10¹⁰ or more, nearly all too low, as were all 7 at attractive centres.", "barriers": "Missed. The cross-sections' own had a value for only 11, which missed by 0.02 eV on average, or as much as their size. Of the 16 classical barriers on the curves, 8 were under 0.1 eV, and the rest were 0.12 to 2.3 eV. So a high barrier or a small cross-section here doesn't show that the real capture is slow."}, "known_error": "A random sample, of 69 levels of 25 defects, was repeated in HSE06 in a cell about twice as large, at one k-point. In gaps over 2 eV the levels moved by 0.3% of the gap on average, the relaxation energies by 1.5% of their mean and the barriers by 5% of theirs. In narrower gaps those were 1.3%, 7% and 27%, the last mostly in a few cases. Cross-sections typically moved under twofold, but at worst by over 10⁵ (in Ge). By the later, fuller set of those repeats, about one in nine distances between the minima, and one in seven Huang–Rhys factors, moved by 10% or more. Searching 26 crossings in all coordinates changed their barriers by about 20% of their mean, and lowered 5 by over 0.1 eV. In a small cell, VASP's HSE06 repeated 172 sums of the two relaxation energies to 0.3% of their mean in the wider gaps, and to 0.5% in the narrower. In one more it ended in another electronic state, and was 55% higher. A barrier that rests on an extended curve is rough. Searching 61 defects again, with three times the random moves, found a lower state at 7 of their 183 stable charges (4%).", "definitions": "Q is the mass-weighted distance along the straight line from the higher charge's minimum (x = 0) to the lower's (x = 1). A charge's relaxation energy is its energy at the other's structure above its own minimum. Its phonon energy is from the cell's curvature along Q about that minimum, and its Huang–Rhys factor counts the phonons in its relaxation. A barrier on the curves is the least classical energy at which the two states meet, with the carrier at its band's edge. Tunnelling or a crossing off the line can make a real activation energy far lower, and a repulsive centre's field adds to it. Marcus's is (released − λ)²/4λ, for the mean relaxation energy λ, where the two are within twofold. A capture is inverted if it releases more than the final charge's relaxation energy. Light's energies are vertical ones, between the level and that band's edge. They're given where they lie in the gap and both charges keep the carrier on the defect, and don't show that it glows. A width is at half height, for a Gaussian. It takes one vibration along the line for all those in the cell, and so is narrower than they would give wherever soft and stiff ones both take part. A cross-section is for direct capture by many phonons alone, into one final structure, and is the coefficient over √(3kT/m), with the density-of-states mass. It leaves out capture through excited or hydrogen-like states, other vibrations, Auger capture and light, so a real one can be far larger. The carrier is taken to be in its band, though many oxides trap holes by themselves. A host's atom between the sites, with an empty site beside it, has sometimes just swung aside by about 1 Å, with its bonds whole. A small v is a vacancy.", "notes_with_values_in_HSE06_unless_they_name_another_method": ["Some of these results are doubtful; see the notes after them."], "band_gap_eV": {"HSE06": 1.09, "DD-r²SCAN": 1.1, "HISS": 1.35, "r²SCAN": 0.77}, "level_above_valence_band_eV": {"HSE06": 1.04, "DD-r²SCAN": 1.0, "HISS": 1.25, "r²SCAN": 0.82}, "distance_between_the_minima_u½Å": {"HSE06": 2.44, "DD-r²SCAN": 2.66, "HISS": 3.72, "r²SCAN": 2.26}, "longest_move_of_an_atom_Å": {"HSE06": 0.19, "DD-r²SCAN": 0.24, "HISS": 0.4, "r²SCAN": 0.18}, "states": [{"charge": -1, "net_spin_μB": 0, "structure_in_HSE06": "One P lies on a 4-fold site of Si, with 3 Ge at 2.37 to 2.38 Å. A 4-fold site of Ge is empty, 2.32 Å from the P.", "relaxation_energy_eV": {"HSE06": 0.15, "DD-r²SCAN": 0.16, "HISS": 0.26, "r²SCAN": 0.12}, "phonon_energy_meV": {"HSE06": 15, "DD-r²SCAN": 15, "HISS": 14, "r²SCAN": 15}, "Huang_Rhys_factor": {"HSE06": 9.9, "DD-r²SCAN": 11.0, "HISS": 18.0, "r²SCAN": 8.2}}, {"charge": -2, "net_spin_μB": 1, "structure_in_HSE06": "One P lies on a 4-fold site of Si, with 3 Ge at 2.38 Å. A 4-fold site of Ge is empty, 2.28 Å from the P.", "relaxation_energy_eV": {"HSE06": 0.11, "DD-r²SCAN": 0.11, "HISS": 0.15, "r²SCAN": 0.09}, "phonon_energy_meV": {"HSE06": 12, "DD-r²SCAN": 11, "HISS": 10, "r²SCAN": 12}, "Huang_Rhys_factor": {"HSE06": 9.0, "DD-r²SCAN": 9.9, "HISS": 16.0, "r²SCAN": 7.7}}], "electron_capture": {"reaction": "P_Si–v_Ge(-1) + e⁻ → P_Si–v_Ge(-2)", "centre": "repulsive", "energy_released_eV": {"HSE06": 0.05, "DD-r²SCAN": 0.1, "HISS": 0.1, "r²SCAN": -0.04}, "barrier_on_the_curves_eV": {"HSE06": 0.01, "DD-r²SCAN": 0.0, "HISS": 0.01, "r²SCAN": 0.06}, "Marcus's_barrier_eV": {"HSE06": 0.01, "DD-r²SCAN": 0.0, "HISS": 0.01, "r²SCAN": 0.05}, "absorbed_light_that_frees_the_carrier_eV": {"HSE06": 0.2, "DD-r²SCAN": 0.26, "HISS": 0.36, "r²SCAN": 0.08}, "direct_multiphonon_cross_section_at_300_K_cm²": {"HSE06": 7.3e-17, "DD-r²SCAN": 2.3e-16, "r²SCAN": 2.3e-18}, "its_range_among_the_hybrids_in_decades": 0.5, "in_HSE06": {"coupling_eV_per_u½Å": 0.0078, "coupling_taken_at": "P_Si–v_Ge(-2)", "Sommerfeld_factor_at_300_K": 0.045, "coefficient_at_300_K_cm³_per_s": 1.5e-09, "cross_section_cm²": {"150 K": 3.1e-17, "450 K": 9.5e-17}, "its_activation_energy_near_300_K_eV": 0.02}}, "hole_capture": {"reaction": "P_Si–v_Ge(-2) + h⁺ → P_Si–v_Ge(-1)", "centre": "attractive", "energy_released_eV": {"HSE06": 1.04, "DD-r²SCAN": 1.0, "HISS": 1.25, "r²SCAN": 0.82}, "barrier_rests_on_an_extended_curve_in": "HSE06 and HISS", "barrier_on_the_curves_eV": {"HSE06": 0.86, "DD-r²SCAN": "not found, as the level stops moving", "HISS": 1.07, "r²SCAN": "not found, as the level stops moving"}, "Marcus's_barrier_eV": {"HSE06": 1.6, "DD-r²SCAN": 1.37, "HISS": 1.32, "r²SCAN": 1.17}, "emitted_light_eV": {"HSE06": 0.89, "DD-r²SCAN": 0.84, "HISS": 0.99, "r²SCAN": 0.7}, "its_width_at_0_K_eV": {"HSE06": 0.11, "DD-r²SCAN": 0.11, "HISS": 0.13, "r²SCAN": 0.1}, "doubts_on_the_cross_section": "In HSE06 the capture releases over three times its relaxation energy, where one vibration gives far too little, and other routes usually take over. An attractive centre often captures much faster through its hydrogen-like states.", "direct_multiphonon_cross_section_at_300_K_cm²": {"HSE06": "under 1e-24"}, "in_HSE06": {"coupling_eV_per_u½Å": 0.0098, "coupling_taken_at": "P_Si–v_Ge(-1)", "Sommerfeld_factor_at_300_K": 11.0}}, "agreement_between_methods": {"the_level_lies": {"in the gap's upper half": "HSE06, DD-r²SCAN and HISS", "outside the gap": "r²SCAN"}, "the_lower_barrier_on_the_curves_is": {"the electron's": "HSE06 and HISS"}, "the_electron's_capture_is": {"not inverted": "HSE06, DD-r²SCAN, HISS and r²SCAN"}, "the_hole's_capture_is": {"inverted": "HSE06, DD-r²SCAN, HISS and r²SCAN"}, "range_of_λ_among_the_hybrids_as_percent_of_its_mean": 48}, "atoms_in_HSE06": {"orbital_that_takes_the_carrier": "By Löwdin's projections at x = 0.5 and one k-point, which can make like atoms differ, it has 20% on Si1 (mostly s), 9% on Si2 (mostly p), 9% on Si3 (mostly p), 5% on Ge5 (mostly p) and 5% on Ge4 (mostly p), and 15% on the half of the atoms that is furthest from the defect.", "bonds_and_near_distances_that_change_most_Å_from_-1_to_-2": ["Si3–Si2 3.546 → 3.380", "Si1–Si2 2.692 → 2.823", "Si3–Si1 2.693 → 2.824", "Ge5–Si1 2.658 → 2.575", "Ge4–Si1 2.658 → 2.575", "Ge4–Si4 2.487 → 2.455", "Ge5–Si5 2.487 → 2.454", "Ge6–Si3 2.521 → 2.496", "Ge7–Si2 2.521 → 2.496"], "shortest_distances_between_a_vacancy's_neighbours_Å": ["Si–Si 2.69 → 2.82 (3.92 in the perfect crystal)", "Si–Si 2.69 → 2.82 (3.92 in the perfect crystal)", "Si–P 3.33 → 3.32 (3.92 in the perfect crystal)", "Si–Si 3.55 → 3.38 (3.92 in the perfect crystal)", "Si–P 3.68 → 3.57 (3.92 in the perfect crystal)", "Si–P 3.68 → 3.57 (3.92 in the perfect crystal)"], "columns": "atom | place at x = 0, in Å from the defect's middle | move to x = 1, in Å | moments at x = 0 and 1, in μB", "nearest_atoms": ["P1 | 0.68 -0.67 -0.67 | -0.03 0.02 0.02 | 0.00 0.01", "Si1 | -0.07 1.63 1.63 | 0.18 0.04 0.04 | 0.00 0.17", "Si2 | -1.75 -0.42 2.09 | -0.01 0.00 -0.11 | 0.00 0.10", "Si3 | -1.75 2.09 -0.42 | -0.01 -0.12 0.00 | 0.00 0.10", "Ge1 | 2.09 -2.11 0.58 | -0.02 0.02 0.01 | 0.00 0.00", "Ge2 | 2.09 0.58 -2.11 | -0.02 0.01 0.02 | 0.00 0.00", "Ge3 | -0.57 -2.10 -2.10 | -0.02 0.01 0.01 | 0.00 0.01", "Ge4 | 1.83 3.23 0.68 | 0.06 0.04 0.04 | 0.00 0.05", "Ge5 | 1.83 0.68 3.23 | 0.06 0.04 0.04 | 0.00 0.05", "Ge6 | -3.25 0.73 -1.92 | -0.04 0.01 -0.03 | 0.00 0.05", "Ge7 | -3.25 -1.92 0.74 | -0.04 -0.03 0.01 | 0.00 0.05", "Si4 | 3.35 4.70 1.99 | 0.04 0.04 0.01 | 0.00 0.03", "Si5 | 3.35 1.99 4.70 | 0.04 0.01 0.04 | 0.00 0.03"]}, "curves_in_HSE06": {"columns": "x | Q in u½Å | the cell's energy in eV above its own minimum, of P_Si–v_Ge(-1) | of P_Si–v_Ge(-2). Brackets mark a point that the curve leaves out, as one charge's electrons are changing their state there or before it, and a dash one that wasn't obtained.", "points": ["-3.81 | -9.30 | 2.581 | –", "-2.80 | -6.84 | 1.397 | (1.784)", "-1.87 | -4.56 | 0.611 | 0.973", "-0.95 | -2.30 | 0.151 | 0.431", "0.00 | 0.00 | 0.000 | 0.111", "0.25 | 0.61 | 0.010 | 0.062", "0.50 | 1.22 | 0.039 | 0.027", "0.75 | 1.83 | 0.085 | 0.007", "1.00 | 2.44 | 0.148 | 0.000", "2.13 | 5.21 | 0.604 | 0.136", "3.39 | 8.27 | (0.990) | 0.409", "4.96 | 12.10 | – | 1.307", "6.14 | 14.98 | – | 2.635"]}, "host_crystal": {"primitive_cell_Å": ["2.7734 -2.7734 0.0000", "-2.7734 0.0000 -2.7734", "2.7734 2.7734 0.0000"], "supercell_matrix": [[3, 6, 3], [3, 0, 3], [3, 0, -3]], "nearest_image_Å": 16.6, "means_over_directions_in_HSE06": {"optical_permittivity": 12.37, "static_permittivity": 12.4}, "masses_of_one_band_and_valley_in_HSE06": {"electron": {"density_of_states": 0.33, "harmonic_mean": 0.26}, "hole": {"density_of_states": 0.46, "harmonic_mean": 0.16}}}, "notes_on_the_results": {"notes_with_values_in_HSE06_unless_they_name_another_method": ["The search for starts, in HSE06 or r²SCAN, met a state well under its own lowest P_Si–v_Ge(-1), at this charge or another, in which the host had rearranged further or another defect had formed. That state wasn't taken as a start.", "At the other charge's structure P_Si–v_Ge(-1) has a lower electronic state than the one whose values are given: by 0.05 eV in HISS (net spin 0 μB).", "The search for starts, in HSE06 or r²SCAN, met a state well under its own lowest P_Si–v_Ge(-2), at this charge or another, in which the host had rearranged further or another defect had formed. That state wasn't taken as a start.", "In DD-r²SCAN and r²SCAN the level stops moving along the line before it reaches the valence band. An excited state, which an extended curve may follow, or other motions could still take it there, so this doesn't show that holes are captured slowly.", "In HISS an atom ended over 0.25 Å from its start, so the values are for another structure than HSE06's.", "In r²SCAN the level lies outside the gap, so one of the two charges would give up its carrier to a band."]}, "run_times": ["HSE06 relaxation and search for lower electronic states in our DFT code, 3 runs (215 atoms): 36 to 48 s each on one H100.", "HSE06 in our DFT code: both charges' relaxations, the points of both curves, and the searches for lower electronic states (215 atoms): 325 s on one H100.", "HSE06 relaxation of the perfect supercell, and band edges in the primitive cell, in our DFT code (216 atoms): 20 s on one H200.", "HSE06 electron–phonon couplings with the band edges in our DFT code (215 atoms): 304 s on one H100.", "DD-r²SCAN in our DFT code: both charges' relaxations, the points of both curves, and the searches for lower electronic states (215 atoms): 725 s on one H100.", "DD-r²SCAN relaxation of the perfect supercell, and band edges in the primitive cell, in our DFT code (216 atoms): 28 s on one H200.", "HISS in our DFT code: both charges' relaxations, the points of both curves, and the searches for lower electronic states (215 atoms): 408 s on one H100.", "HISS relaxation of the perfect supercell, and band edges in the primitive cell, in our DFT code (216 atoms): 24 s on one H200.", "r²SCAN in our DFT code: both charges' relaxations, the points of both curves, and the searches for lower electronic states (215 atoms): 2,966 s on 32 vCPUs (AMD EPYC 9755).", "r²SCAN relaxation of the perfect supercell, and band edges in the primitive cell, in our DFT code (216 atoms): 45 s on 32 vCPUs (AMD EPYC)."]}